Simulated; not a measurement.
{"series": "Loss of OH from Pb(OH)ₙ as a radical, in the gas", "what_changes": "the number of ligands, n", "about": "These values are gathered from the members' own records, and the series may have further members that aren't given here. A pair of members is compared in the methods that have both. The methods disagree on it if two put it in opposite orders, each by more than any stated margin, and it's otherwise too close to tell if one is within that margin. Signs are counted likewise. A percentage is null where the mean size is within the margin. Agreement between methods doesn't show that they're right.", "quantities": [{"quantity": "the reaction's enthalpy at 298 K, in kJ/mol", "methods_and_checks": ["Single points, in Gaussian bases, on PBE0-D3(BJ) structures, with shared vibrational and spin–orbit terms. CCSD(T) is in a triple-zeta basis, with MP2's correction to quadruple zeta. A member may never have been made. The check that follows covers only the members that are marked as within it. On 36 measured main-group bond enthalpies (nearly all to H, halogens or alkyls, and none of them to Ga or In), ωB97M-V is off by a mean of 10 kJ/mol (3.1%), and passes the marks that were set beforehand."], "members": [{"member": "Pb(OH)4", "ωB97M-V": 246.2, "PBE0-D3(BJ)": 228.8, "r²SCAN-D4": 222.3, "ωB97M(2)": 257.1, "CCSD(T)": 253.0}, {"member": "Pb(OH)3", "ωB97M-V": 86.9, "PBE0-D3(BJ)": 93.3, "r²SCAN-D4": 107.4, "ωB97M(2)": 86.6, "CCSD(T)": 77.7}, {"member": "Pb(OH)2", "ωB97M-V": 326.5, "PBE0-D3(BJ)": 319.7, "r²SCAN-D4": 326.4, "ωB97M(2)": 334.3, "CCSD(T)": 329.8}, {"member": "Pb(OH)", "note": "Pb has a degenerate ground state, whose spin–orbit lowering (about 110 kJ/mol to first order) is treated only roughly, and may be missed in part or wholly. Every method shares that error.", "ωB97M-V": 266.7, "PBE0-D3(BJ)": 261.0, "r²SCAN-D4": 268.4, "ωB97M(2)": 273.0, "CCSD(T)": 266.6}], "agreement": {"margin": 4.0, "all methods": {"on_each_member's_sign": {"agree": 4, "disagree": 0}, "on_each_pair's_order": {"agree": 6, "disagree": 0}}, "PBE0-D3(BJ) against ωB97M-V": {"on_each_member's_sign": {"agree": 4, "disagree": 0}, "on_each_pair's_order": {"agree": 6, "disagree": 0}, "mean_difference": -5.87, "mean_absolute_difference_as_percent_of_the_mean_size": 3.9, "mean_absolute_difference_in_changes_between_members_as_percent_of_their_mean_size": 9.8}, "r²SCAN-D4 against ωB97M-V": {"on_each_member's_sign": {"agree": 4, "disagree": 0}, "on_each_pair's_order": {"agree": 6, "disagree": 0}, "mean_difference": -0.45, "mean_absolute_difference_as_percent_of_the_mean_size": 5.0, "mean_absolute_difference_in_changes_between_members_as_percent_of_their_mean_size": 18.3}, "ωB97M(2) against ωB97M-V": {"on_each_member's_sign": {"agree": 4, "disagree": 0}, "on_each_pair's_order": {"agree": 6, "disagree": 0}, "mean_difference": 6.18, "mean_absolute_difference_as_percent_of_the_mean_size": 2.7, "mean_absolute_difference_in_changes_between_members_as_percent_of_their_mean_size": 4.7}, "CCSD(T) against ωB97M-V": {"on_each_member's_sign": {"agree": 4, "disagree": 0}, "on_each_pair's_order": {"agree": 6, "disagree": 0}, "mean_difference": 0.2, "mean_absolute_difference_as_percent_of_the_mean_size": 2.1, "mean_absolute_difference_in_changes_between_members_as_percent_of_their_mean_size": 7.0}}}, {"quantity": "the length of the bond that breaks, in Å", "methods_and_checks": ["Relaxed in PBE0-D3(BJ), in the DFT code. On 33 measured gas-phase bond lengths, PBE0-D3(BJ) is off by a mean of 0.009 Å (0.5%), and passes the marks that were set beforehand."], "members": [{"member": "Pb(OH)4", "PBE0-D3(BJ)": 2.046}, {"member": "Pb(OH)3", "PBE0-D3(BJ)": 2.096}, {"member": "Pb(OH)2", "PBE0-D3(BJ)": 2.091}, {"member": "Pb(OH)", "PBE0-D3(BJ)": 2.089}]}]}